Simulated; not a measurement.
{"formula": "RbPt2S3", "space_group": "P-3m1", "property": "band gap", "method": {"name": "HSE06, without phonons or spin–orbit coupling, but for the values that name the coupling", "program": "dft", "known_error": "In our tests on nine compounds of Pd, Pt or Ir without moments, none an oxide, fluoride or chloride, HSE06 missed the measured gap by 0.3 eV on average, either way."}, "notes": ["HSE06's band edges were sought on its k-mesh, at points where the ground state's bands lie at or near their edges, and where its own levels pointed to a narrower gap. So a place that symmetry doesn't fix is usually taken from those bands, and is only rough.", "The change that spin–orbit coupling makes to the gap is from HSE06 made self-consistent with it.", "Coordinates of k are in the reciprocal axes of the conventional cell."], "structure": {"cell": {"a": 7.069, "c": 6.64}, "sites": [["Rb", "2d", "1/3", "2/3", 0.4144], ["Pt", "1a", 0, 0, 0], ["Pt", "3e", 0.5, 0, 0], ["S", "6i", 0.1697, 0.8303, 0.8226]], "relaxed_in": "r²SCAN+rVV10", "starting_structure": "a calculated one, made by putting other elements into a structure from the Materials Project or the Crystallography Open Database and relaxing it with the learned potential PET-OMat"}, "values": {"band_gap_eV": 2.25, "gap_type": "indirect", "valence_top_at": "near k = (0.27, 0.21, 0.49)", "conduction_bottom_at": "L", "least_direct_gap_eV": 2.32, "least_direct_gap_at": "near k = (0.46, 0, 0.41)", "band_gap_with_spin_orbit_eV": 2.17, "gap_type_with_spin_orbit": "direct, or nearly so", "least_direct_gap_with_spin_orbit_eV": 2.17}, "ground_state": {"method": "r²SCAN+rVV10", "program": "dft", "energy_above_hull_meV_per_atom": 0, "band_gap_eV": 1.53, "band_gap_with_spin_orbit_eV": 1.44, "magnetic_order": "none"}, "notes_on_the_results": {"notes": ["At their nearest, the two edges' k-points lie 0.23 Å⁻¹ apart."]}, "run_times": {"this_property": ["HSE06 single point with band energies, 2 runs (12 atoms): 22 s (18 k-points, bands at 3 k-points) and 35 s (48 k-points, bands at 2 k-points) on 16 vCPUs (Intel Xeon).", "HSE06+SOC single point with band energies (12 atoms, 18 k-points, bands at 3 k-points): 2.6 min on 16 vCPUs (Intel Xeon).", "Together these used 57 vCPU-minutes."]}}